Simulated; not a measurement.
{"formula": "SrMg2", "space_group": "P6_3/mmc", "property": "relaxed structure and formation energy", "method": {"name": "r²SCAN", "program": "dft", "known_error": "On alloys and other crystals with few anions or none in our tests, it missed measured formation enthalpies by 0.05 eV per atom and volumes by 1.5% on average."}, "notes": ["A learned potential took the relaxation's first steps, and DFT finished it. No distortion of lower symmetry was looked for, except any that an order of spins or orbitals brings, so the crystal may be unstable against one.", "The hull is built from a list of measured and predicted phases of these elements, in the same method. Most of those were relaxed by a learned potential and then loosely by DFT, which in a few left the potential's cell as it was.", "The states at the Fermi level are averaged over about 0.1 eV.", "A label such as Mg1 counts that element's sites, in the structure's order.", "The formation energy is relative to fcc Sr (ferromagnetic in r²SCAN, unlike the real metal; the moments lower it by about 8 meV per atom) and hcp Mg.", "The relaxed crystal is itself among the listed phases, one from the Materials Project."], "structure": {"cell": {"a": 6.462, "c": 10.423}, "sites": [["Sr", "4f", "1/3", "2/3", 0.0605], ["Mg", "2a", 0, 0, 0], ["Mg", "6h", 0.8341, 0.6682, 0.25]], "relaxed_in": "r²SCAN", "before_relaxation": {"source": "a calculated one from the Materials Project", "space_group": "P6_3/mmc", "cell": {"a": 6.507, "c": 10.233}, "sites": [["Sr", "4f", "1/3", "2/3", 0.0604], ["Mg", "2a", 0, 0, 0], ["Mg", "6h", 0.8339, 0.6678, 0.25]]}}, "values": {"formation_energy_eV_per_atom": -0.111, "energy_above_hull_meV_per_atom": 0, "cohesive_energy_eV_per_atom": 1.85, "band_gap_eV": 0.0, "states_at_fermi_level_per_eV_per_atom": 0.67, "unenhanced_sommerfeld_coefficient_mJ_per_K2_per_mol_of_atoms": 1.57, "density_g_per_cm3": 2.4, "volume_Å3_per_atom": 31.41, "magnetic_order": "none", "dimensions_of_bonding": 3, "is_polar": false, "nearest_neighbours_Å": {"Mg–Mg": 3.2, "Sr–Mg": 3.74}, "neighbours": {"Sr": "12 Mg (3 at 3.74, 3 at 3.78 and 6 at 3.79 Å) and 4 Sr (3 at 3.94 and 1 at 3.95 Å)", "Mg1": "6 Mg at 3.20 Å and 6 Sr at 3.78 Å [icosahedron]", "Mg2": "6 Mg (2 at 3.20, 2 at 3.22 and 2 at 3.25 Å) and 6 Sr (2 at 3.74 and 4 at 3.79 Å) [icosahedron]"}, "lowest_mixture_of_other_formulas": [{"formula": "SrMg3", "space_group": "R-3m", "share_of_atoms": 0.889, "formation_energy_eV_per_atom": -0.08, "structure_is_from": "Alexandria"}, {"formula": "Sr", "share_of_atoms": 0.111}], "energy_above_that_mixture_meV_per_atom": -40}, "measured": ["The measured enthalpy of formation is −0.0738 eV per atom, taken here to be of the form with space group P6_3/mmc (quoted by Mezbahul-Islam et al., Journal of Materials, 2014).", "A measured enthalpy of formation is usually for about 298 K, and from the elements in their standard states. It includes zero-point motion and the heat that the compound and its elements take up from 0 K, which a calculated formation energy leaves out.", "Measured: formation enthalpy -21.4 kJ/mol, or -0.0738 eV per atom.", "Measured: formation enthalpy -21.3 kJ/mol, or -0.0737 eV/atom (MgZn2 type (C14), 298 K).", "Measured: formation enthalpy -21.4 kJ/mol.", "Measured: volume 31.40 Å³/atom (diffraction)."], "notes_on_the_results": {"notes": ["Another structure of this formula, one from the Materials Project in space group Fd-3m, lies 5 meV per atom above the crystal, which counts as a tie, and has nearly the same volume.", "No lower state came from starting with parallel or opposed spins."]}, "run_times": {"relaxation_and_ground_state": ["r²SCAN single point, 8 runs (12 atoms): from 6 s (144 k-points, light settings) to 2.4 min (144 k-points, spin-polarised, light settings) on 4 vCPUs, summing to 6.9 min.", "r²SCAN single point, 2 runs (24 atoms, 72 k-points, spin-polarised, light settings): 63 s to 2.0 min each on 16 vCPUs.", "r²SCAN relaxation, 2 runs (12 atoms, 4 steps): 13 s (320 k-points) and 35 s (144 k-points) on 16 vCPUs.", "r²SCAN single point with band energies (12 atoms, 144 k-points, bands at 74 k-points): 8 s on 16 vCPUs (AMD EPYC).", "Together these used 92 vCPU-minutes."]}}